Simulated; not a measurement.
{"formula": "LaB3O6", "space_group": "C2/c", "property": "point defect", "of": {"defect": "F on O's site", "site": ["O", "8f", 0.2012, 0.4162, 0.4957]}, "method": {"name": "HSE06 supercell at one k-point, with the atoms held where r²SCAN left them after a search in PBEsol, and corrected for its size", "program": "VASP 6.6.1, with our DFT code for the band gap and the permittivities, and pydefect 0.10.1 for the correction", "known_error": "Twenty donors' levels were 0.13 eV from measured ones on average, but the eight deeper than 0.1 eV were 0.3 off and the worst 1.2."}, "notes": ["Only the nearest neighbours are listed, so longer bonds may be left out.", "The remaining notes are on the crystal's structure and ground state.", "The gap in r²SCAN is typically 20 to 30% too narrow, by our tests."], "caution": "Some of these results are doubtful; see the notes after them.", "values": {"host_band_gap_eV": 7.39, "stable_charges": [1, -1], "transition_levels": [{"charges": "+1/-1", "above_valence_band_eV": 5.04, "below_conduction_band_eV": 2.36}]}, "structure": {"cell": {"a": 9.943, "b": 8.177, "c": 6.515, "beta": 127.09}, "sites": [["La", "4e", 0, 0.1994, 0.25], ["B", "4e", 0, 0.7784, 0.25], ["B", "8f", 0.2264, 0.4304, 0.08], ["O", "8f", 0.1029, 0.3123, 0.9893], ["O", "8f", 0.1062, 0.1142, 0.7163], ["O", "8f", 0.2012, 0.4162, 0.4957]], "relaxed_in": "r²SCAN", "starting_structure": "a measured one from the Crystallography Open Database"}, "ground_state": {"method": "r²SCAN", "program": "our DFT code", "energy_above_hull_meV_per_atom": 7, "magnetic_order": "none"}, "notes_on_the_results": {"notes": ["Charges from +1 to −1 were calculated, in a supercell of 80 atoms whose images lie 9.9 Å apart. There, at one mean-value k-point, away from Γ, VASP relaxed 13 defect structures with PBEsol, and then, with r²SCAN, the best at each charge that the defect held. A relaxation stops, often at its first step in the second functional, once it is predicted to gain under 4 meV more in the first or 8 meV in the second, and that gain is counted. One that runs out of steps may have up to 50 meV left. The size correction (after Kumagai and Oba) uses a static permittivity of 8.1 to 9.5 by axis. Of three sites it is on the one that is lowest at a charge of +1, by 0.81 and 1.17 eV in PBEsol. Its other charges were started only there, and on another site its levels may differ.", "VASP then ran HSE06 on four of the defect's structures and on the perfect cell, with the atoms held. Those are the states that were stable in r²SCAN or might become so, and the hybrid hasn't tested any other charge. The valence-band top is the perfect cell's highest level, moved by r²SCAN's step from its k-point to the true top, and the gap of 7.4 eV is HSE06's by our DFT code.", "As the Fermi level rises through the gap, the defect's charge goes from +1 to −1. (+1/−1) lies 5.04 eV above the valence-band top and 2.36 eV below the conduction-band bottom. It takes more than one electron at once (negative U), and there the charge 0 lies 0.60 eV higher.", "Counting from the valence-band top, the study from r²SCAN's energies, in the same gap, has (+1/−1) at 5.01 eV.", "At a charge of +1, it has 1 B at 1.51 Å, where O had 1 B at 1.33 Å, and lies 0.3 Å off the site, and one O atom has moved 0.8 Å towards the defect's site. At a charge of −1, it has 2 La at 2.27 to 2.36 Å and 3 O at 2.65 to 2.74 Å, where O had 1 B at 1.33 Å, 2 O at 2.34 to 2.42 Å and 2 La at 2.42 to 2.55 Å (of which 1 B is now 3.01 Å away), and lies 0.3 Å off the site, and one B atom has moved 1.5 Å away from the defect's site.", "Much of the conduction-band bottom lies on La, whose 4f levels r²SCAN misplaces, so the defect's levels are less sure than usual.", "HSE06 often makes so wide a gap too narrow, by a few tenths of an eV or, in the widest, by over 2 eV, so levels may lie further from one edge or both than is given, and one just inside the true gap may be missed.", "Another form of this crystal is 5 meV per atom lower, so this one may be unstable to a distortion that this supercell can't hold."]}, "run_times": {"this_property": ["Our DFT code, r²SCAN single point (20 atoms, 48 k-points): 12 s on 4 vCPUs (AMD EPYC).", "Our DFT code, HSE06 single point with band energies (20 atoms, 3×3×3 k-mesh, bands at 2 k-points): 50 s on 16 vCPUs (AMD EPYC).", "Our DFT code, r²SCAN single point with band energies (20 atoms, 100 k-points, bands at 4 k-points): 13 s on 4 vCPUs (AMD EPYC).", "Our DFT code, r²SCAN DFPT Γ-point phonons, permittivity and Born charges with their ground state (20 atoms, 48 k-points, further k-points of its own for the field's response): 25 s on 16 vCPUs (AMD EPYC).", "pydefect, finite-size charge corrections, 20 runs: 2 to 3 s each on 4 vCPUs (AMD EPYC), summing to 52 s.", "Its runs, timed or not, include those on the perfect crystal, and the semilocal search for the defect's structures."]}}